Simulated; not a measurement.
{"formula": "C32H40Cl4N2Pd", "space_group": "P-1", "property": "relaxed structure and formation energy", "method": {"name": "r²SCAN+rVV10", "program": "dft", "known_error": "On molecular and organic crystals with hydrogen in our tests, none with a Hubbard U, it put 14 formation energies 0.1 eV per atom below their measured enthalpies, and made volumes 5% too small, on average. Its competing phases and elements may have used any of our builds. Put on one zero, their energies agreed within 0.13 meV per atom in nine of ten, but about one magnetic run in fifty ended in another state."}, "notes": ["The hull is built from a list of measured and predicted phases of these elements, in the same method. Most of those were relaxed by a learned potential and then loosely by DFT, which in a few left the potential's cell as it was.", "In our tests the cohesive energies of 22 transition metals missed by 0.4 eV per atom on average, and a compound carries its elements' errors in proportion.", "The formation energy leaves out zero-point energy, which matters with so much hydrogen.", "The cohesive energy is relative to free atoms, and not to free molecules.", "An organic compound can lie far above the hull and still keep, since its bonds change only over high barriers.", "The groups are judged by their atoms' distances, and leave out bonds to metals.", "A label such as H1 counts that element's sites, in the structure's order.", "The formation energy is relative to N₂ molecules, H₂ molecules, fcc Pd (ferromagnetic in r²SCAN+rVV10, unlike the real metal; the moments lower that metal by about 10 meV per Pd atom), graphite and Cl₂ molecules.", "Our list of phases has no other structure of this formula, so none was compared.", "In a crystal of molecules, the gap in r²SCAN+rVV10 was typically 35 to 45% narrower than by G₀W₀ in our tests."], "structure": {"cell": {"a": 8.571, "b": 9.723, "c": 11.038, "alpha": 64.19, "beta": 82.35, "gamma": 65.24}, "sites": [["N", "2i", 0.2993, 0.3351, 0.9168], ["H", "2i", 0.0359, 0.878, 0.6322], ["H", "2i", 0.0464, 0.39, 0.9787], ["H", "2i", 0.064, 0.5118, 0.8051], ["H", "2i", 0.0772, 0.125, 0.1498], ["H", "2i", 0.0982, 0.2982, 0.8624], ["H", "2i", 0.0977, 0.5795, 0.3847], ["H", "2i", 0.1187, 0.1622, 0.5163], ["H", "2i", 0.177, 0.8168, 0.3136], ["H", "2i", 0.1961, 0.3447, 0.613], ["H", "2i", 0.2579, 0.4776, 0.0265], ["H", "2i", 0.2722, 0.583, 0.8506], ["H", "2i", 0.3377, 0.0841, 0.0168], ["H", "2i", 0.3693, 0.8174, 0.4625], ["H", "2i", 0.3867, 0.2057, 0.4448], ["H", "2i", 0.388, 0.1967, 0.8013], ["H", "2i", 0.4628, 0.4252, 0.955], ["H", "2i", 0.481, 0.5765, 0.6847], ["H", "2i", 0.4651, 0.7282, 0.1743], ["H", "2i", 0.5028, 0.206, 0.2265], ["H", "2i", 0.5071, 0.1304, 0.0464], ["Pd", "1a", 0, 0, 0], ["C", "2i", 0.0802, 0.1438, 0.3361], ["C", "2i", 0.113, 0.3881, 0.8883], ["C", "2i", 0.1439, 0.1461, 0.2129], ["C", "2i", 0.167, 0.1662, 0.4194], ["C", "2i", 0.1764, 0.5807, 0.453], ["C", "2i", 0.2232, 0.7145, 0.4121], ["C", "2i", 0.2323, 0.4496, 0.5797], ["C", "2i", 0.2949, 0.1715, 0.1714], ["C", "2i", 0.3181, 0.1902, 0.3792], ["C", "2i", 0.3305, 0.7142, 0.4962], ["C", "2i", 0.3251, 0.4647, 0.9389], ["C", "2i", 0.3387, 0.4493, 0.6654], ["C", "2i", 0.3679, 0.168, 0.0411], ["C", "2i", 0.3823, 0.1922, 0.2563], ["C", "2i", 0.3904, 0.581, 0.6217], ["C", "2i", 0.4017, 0.3042, 0.7996], ["Cl", "2i", 0.1639, 0.0461, 0.8124], ["Cl", "2i", 0.2054, 0.7282, 0.0945]], "relaxed_in": "r²SCAN+rVV10", "before_relaxation": {"source": "a measured one from the Crystallography Open Database", "space_group": "P-1", "cell": {"a": 8.642, "b": 10.201, "c": 10.998, "alpha": 63.85, "beta": 82.5, "gamma": 65.19}, "sites": [["N", "2i", 0.3052, 0.3376, 0.9166], ["H", "2i", 0.0174, 0.8705, 0.6412], ["H", "2i", 0.0568, 0.3972, 0.9666], ["H", "2i", 0.0763, 0.5015, 0.8109], ["H", "2i", 0.0884, 0.1382, 0.1515], ["H", "2i", 0.1007, 0.3208, 0.8602], ["H", "2i", 0.1027, 0.5943, 0.3894], ["H", "2i", 0.1283, 0.156, 0.5049], ["H", "2i", 0.18, 0.8089, 0.3248], ["H", "2i", 0.1989, 0.3779, 0.6005], ["H", "2i", 0.2764, 0.4638, 0.0256], ["H", "2i", 0.2896, 0.5609, 0.8668], ["H", "2i", 0.3459, 0.0992, 0.0173], ["H", "2i", 0.3615, 0.8014, 0.469], ["H", "2i", 0.3842, 0.1863, 0.4444], ["H", "2i", 0.4013, 0.2227, 0.79], ["H", "2i", 0.4575, 0.4212, 0.9607], ["H", "2i", 0.4692, 0.5799, 0.6768], ["H", "2i", 0.4732, 0.7108, 0.1862], ["H", "2i", 0.4927, 0.1948, 0.2367], ["H", "2i", 0.4975, 0.1329, 0.0483], ["Pd", "1a", 0, 0, 0], ["C", "2i", 0.0859, 0.1436, 0.3336], ["C", "2i", 0.1187, 0.3941, 0.8859], ["C", "2i", 0.1488, 0.149, 0.2103], ["C", "2i", 0.1726, 0.1585, 0.4205], ["C", "2i", 0.1748, 0.5924, 0.449], ["C", "2i", 0.2218, 0.7192, 0.4101], ["C", "2i", 0.2326, 0.4636, 0.574], ["C", "2i", 0.2995, 0.1702, 0.1709], ["C", "2i", 0.324, 0.1772, 0.3843], ["C", "2i", 0.3296, 0.7145, 0.4956], ["C", "2i", 0.3347, 0.4561, 0.9448], ["C", "2i", 0.3405, 0.4582, 0.6623], ["C", "2i", 0.3717, 0.1735, 0.0378], ["C", "2i", 0.3883, 0.1826, 0.2607], ["C", "2i", 0.3917, 0.5839, 0.6201], ["C", "2i", 0.4056, 0.3151, 0.7961], ["Cl", "2i", 0.1677, 0.0617, 0.8193], ["Cl", "2i", 0.1942, 0.7364, 0.0779]]}}, "values": {"formation_energy_eV_per_atom": -0.126, "energy_above_hull_meV_per_atom": 140, "cohesive_energy_eV_per_atom": 4.68, "band_gap_eV": 2.23, "gap_is_direct": false, "least_direct_gap_eV": 2.24, "density_g_per_cm3": 1.55, "volume_Å3_per_atom": 9.5, "magnetic_order": "none", "covalent_groups_of_non_metals_per_formula_unit": {"C16H20N": 2}, "dimensions_of_bonding": 0, "is_polar": false, "nearest_neighbours_Å": {"H–C": 1.08, "C–C": 1.39, "N–C": 1.49, "Pd–Cl": 2.32}, "neighbours": {"N": "4 C (2 at 1.49 and 2 at 1.53 Å)", "H1, H2, H3, H4, H5, H6, H7, H8, H9, H10, H11, H12, H13, H14, H15, H16, H17, H18, H19 and H20": "1 C at 1.08 to 1.09 Å", "Pd": "4 Cl (2 at 2.32 and 2 at 2.33 Å) [PdCl₄ square]", "C1, C3, C4, C5, C6, C7, C9, C10, C14 and C15": "1 H at 1.08 to 1.09 Å and 2 C at 1.39 to 1.40 Å (C–C–C 120°)", "C2 and C11": "3 H at 1.09 Å and 1 N at 1.49 Å", "C8 and C12": "3 C at 1.40 to 1.50 Å", "C13 and C16": "2 H at 1.09 Å (110 to 111° apart), 1 C at 1.49 to 1.50 Å and 1 N at 1.53 Å (C–C–N 114 to 115°)", "Cl1 and Cl2": "1 Pd at 2.32 to 2.33 Å"}, "lowest_mixture_of_other_formulas": [{"formula": "CH4", "space_group": "I-43m", "share_of_atoms": 0.506, "formation_energy_eV_per_atom": -0.258, "structure_is_from": "the Materials Project"}, {"formula": "C", "share_of_atoms": 0.304}, {"formula": "(NH4)2PdCl4", "space_group": "P422", "share_of_atoms": 0.19, "formation_energy_eV_per_atom": -0.715, "structure_is_from": "our own calculations"}], "energy_above_that_mixture_meV_per_atom": 140}, "measured": ["Measured at 153 K: a = 8.642 Å, b = 10.201 Å, c = 10.998 Å, α = 63.85°, β = 82.50° and γ = 65.19° (Peuronen et al., CrystEngComm, 2009; COD 7201147). The relaxed volume is 4.8% smaller. In the measured cell, the relaxed fractional coordinates put every atom but H within 0.22 Å of its measured place, and every H within 0.32 Å. A measured place of H is often rough, above all where it was found with X-rays, which hardly see H and put it too near the atom that it is bonded to."], "notes_on_the_results": {"notes": ["DFT reaches this structure both by itself and after a learned potential has taken the relaxation's first steps. No distortion of lower symmetry was looked for, except any that an order of spins or orbitals brings, so the crystal may be unstable against one.", "The strongest bonds, judged by their lengths, form separate C₁₆H₂₀N and PdCl₄ groups, and the shortest contact between those is H–H at 2.19 Å. That joins two of one kind of part, and not parts of different kinds. Between atoms other than H it is C–Cl at 3.32 Å.", "No moments survive from a start with parallel spins.", "The band gap is indirect, from Γ to the zone-boundary point k = (0.5, 0.5, 0). The least direct gap lies at the zone-boundary point k = (0.5, 0.5, 0). Here k is in the reciprocal axes of the conventional cell."]}, "run_times": {"relaxation_and_ground_state": ["The learned potential PET-MAD, first guess at the structure, which DFT may not use (79 atoms): 53 s on 4 vCPUs (Intel Xeon).", "r²SCAN+rVV10 single point, 2 runs (79 atoms, 12 k-points, spin-polarised): 15 to 19 s each on 16 vCPUs (AMD EPYC).", "r²SCAN+rVV10 relaxation, 4 runs (79 atoms): from 9 s (18 k-points, 2 steps) to 39 s (12 k-points, 14 steps) on 16 vCPUs (AMD EPYC), summing to 1.9 min.", "r²SCAN+rVV10 single point with band energies, 2 runs (79 atoms, 18 k-points): 27 s (bands at 44 k-points) and 28 s (bands at 69 k-points) on 16 vCPUs.", "Together these used 57 vCPU-minutes."]}}